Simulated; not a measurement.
{"formula": "LiBaNpO5", "space_group": "C2/c", "property": "elastic stiffness", "method": {"name": "r²SCAN, from the stresses under small strains with the atoms relaxed, at 0 K", "program": "dft", "known_error": "In our tests of r²SCAN on semiconductors and insulators without moments, the bulk modulus was typically 6% from the measured one (167 crystals), and the shear modulus 4%, mostly too high (57)."}, "notes": ["The values leave out spin–orbit coupling.", "The remaining notes are on the crystal's structure and ground state.", "Where empty 5f levels set the gap, that in r²SCAN can be far narrower than a hybrid functional's, and we haven't tested it against measurement.", "With spin–orbit coupling a gap in r²SCAN is usually too narrow, so it needn't be nearer the real one than the gap without."], "caution": "Some of these results are doubtful; see the notes after them.", "values": {"bulk_modulus_GPa": null, "shear_modulus_GPa": null, "young_modulus_GPa": null, "poisson_ratio": null, "elastically_stable": null, "elastic_constants_GPa": null, "density_g_per_cm3": 5.95}, "structure": {"cell": {"a": 7.135, "b": 9.743, "c": 8.055, "beta": 113.21}, "sites": [["Li", "4e", 0, 0.306, 0.25], ["Ba", "4e", 0, 0.6673, 0.25], ["Np", "4a", 0, 0, 0], ["O", "4e", 0, 0.9324, 0.25], ["O", "8f", 0.0866, 0.1881, 0.0878], ["O", "8f", 0.2165, 0.4447, 0.4136]], "relaxed_in": "r²SCAN", "starting_structure": "a calculated one from the Alexandria database"}, "ground_state": {"method": "r²SCAN", "program": "dft", "energy_above_hull_meV_per_atom": 49, "magnetic_order": "none"}, "notes_on_the_results": {"notes": ["A strain of about 1% moves atoms by up to 0.26 Å, too far for the stresses to be taken as linear in it, so there are no reliable elastic constants. The crystal is very soft along that motion, or unstable. Atoms of the site O1, counting that element's sites in the structure's order, move furthest, one of them roughly along a, under the strain ε₅ = +1.5%, ε₆ = −1.5% (x along a and y in the plane of a and b).", "A linear fit to the stresses all the same gives, in GPa, C₁₁ = 84.9, C₁₂ = 46.4, C₁₃ = 50.0, C₂₂ = 104, C₂₃ = 55.1, C₃₃ = 122, C₄₄ = −17.9, C₅₅ = 32.0, C₆₆ = −3.3, C₁₅ = 37.4, C₂₅ = 8.4, C₃₅ = −0.6, C₄₆ = 21.2 (atoms relaxed under strains of about 1%, x along a and y in the plane of a and b). By those the crystal would be mechanically unstable, but such a fit can't show that it is. These numbers may be far off, and don't count as results."]}, "run_times": {"this_property": ["r²SCAN relaxation in a fixed cell for the elastic constants, 8 runs (16 atoms, 84 k-points): from 21 s (7 steps) to 3.0 min (17 steps) on 16 vCPUs, summing to 11 min."]}}